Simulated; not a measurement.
{"formula": "LiTl3Co2Cl8", "space_group": "P-3m1", "property": "effective masses", "method": {"name": "r²SCAN+U+rVV10 without spin–orbit coupling or phonons, as the bare bands' conductivity masses, averaged over each edge's carriers at 300 K", "program": "The DFT code and BoltzTraP2 26.3.1"}, "notes": ["A carrier's mass is the harmonic mean over directions.", "The distance to the next band is the least at one k-point, among the states within 0.1 eV of the edge.", "The masses are averaged over magnetic domains.", "Spin–orbit coupling on its heavy atoms can change the masses markedly.", "The moments are held in their order, which a real crystal may have lost at 300 K. Another order, even of nearly the same energy, can halve or double a heavy mass.", "These masses can depend strongly on the U, and with the same U two codes differed by a quarter in one of our tests. Real carriers in such a crystal may hop as small polarons, which are left out.", "The remaining notes are on the crystal's structure and ground state.", "In our tests on five chlorides and bromides, the gap in r²SCAN with a U was up to 1.5 eV too narrow.", "r²SCAN+U+rVV10 can choose the wrong magnetic order, or give one to a crystal that really has none."], "caution": "Some of these results are doubtful; see the notes after them.", "values": {"electron_mass_mₑ": 3.6, "electron_masses_by_direction_mₑ": {"in the ab plane": 12, "along c": 1.5}, "electron_density_of_states_mass_mₑ": 3.8, "effective_density_of_conduction_states_at_300_K_per_cm3": 1.8e+20, "distance_to_the_next_conduction_band_of_its_spin_eV": 0.02, "hole_mass_mₑ": 9.8, "hole_masses_by_direction_mₑ": {"in the ab plane": 7.3, "along c": 29}, "hole_density_of_states_mass_mₑ": 11, "effective_density_of_valence_states_at_300_K_per_cm3": 9e+20, "distance_to_the_next_valence_band_of_its_spin_eV": 0.0}, "structure": {"cell": {"a": 6.938, "c": 8.803}, "sites": [["Li", "1a", 0, 0, 0], ["Tl", "1b", 0, 0, 0.5], ["Tl", "2d", "1/3", "2/3", 0.121], ["Co", "2d", "1/3", "2/3", 0.71], ["Cl", "2d", "1/3", "2/3", 0.457], ["Cl", "6i", 0.1611, 0.8389, 0.8152]], "relaxed_in": "r²SCAN+U+rVV10 (U = 2.3 eV on Co)", "starting_structure": "a calculated one from the Alexandria database"}, "ground_state": {"method": "r²SCAN+U+rVV10", "program": "dft", "energy_above_hull_meV_per_atom": 47, "magnetic_order": "antiferromagnetic"}, "notes_on_the_results": {"notes": ["The magnetic cell is twice as large as the crystal's primitive cell. That folds the bands, so the next band can be the same one, brought from another wavevector."], "on_the_method": {"known_error": "We have no test on magnets or on bands as narrow as its electrons' and holes', whose masses depend strongly on the functional and the U, and whose real carriers often hop as small polarons."}}, "run_times": {"this_property": ["r²SCAN+U+rVV10 single point with band energies, 8 runs (28 atoms, 72 k-points, spin-polarised): from 61 s (bands at 1 k-point) to 7.2 min (bands at 160 k-points) on 16 vCPUs (Intel Xeon), summing to 28 min.", "BoltzTraP2, band interpolation and Boltzmann transport (28 atoms, 28 bands, 441 irreducible k-points): 5 s on 4 vCPUs (AMD EPYC).", "Together these used 7.5 vCPU-hours."]}}